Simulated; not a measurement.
{"formula": "Y4Cu3In", "space_group": "R-3m", "property": "orbital make-up of the electronic states", "method": {"name": "r²SCAN, with Löwdin's projections of the states", "program": "our DFT code", "known_error": "In our tests on 61 crystals, our DFT code and VASP agreed within 0.05 eV on a centre and 1 point on a share nine times in ten, but another choice of orbitals often changes a share by 10 to 60% of itself, and typically moves a centre by 0.1 eV, or by 0.3 for an early metal's d and 0.7 for a metal's p."}, "notes": ["Our DFT code projects the states on free atoms' orbitals, made orthogonal by Löwdin's method, and our own script averages over energy, so counts and shares are approximate.", "A shell's centre is the mean energy of the middle 80% of its filled states, over all its element's atoms, and its marks are the means around their 10% and 90% points. Its count includes its share of the bonds, so a formally empty shell has one too.", "Energies are from the Fermi level, and states are counted down to −12 eV, or −17 for Y 4d, In 5s and In 5p. A shell may have gaps between its marks, so its centre is a mean and needn't be a level. Weight in a distant band can pull a mark far out, and the centre too.", "Densities of states are of both spins, and are converged to about 5%, except beside narrow peaks and in dips. Those at the Fermi level are averaged over about 0.1 eV, so beside a steep edge they take in its tail.", "The rest of the states lies in shells that aren't named, such as most elements' outer s, or in no orbital, as between the atoms. Most metals' empty p shells aren't projected on, so their neighbours' counts and shares take in part of that weight.", "The d shell of Y is wide enough to take in part of the neighbours' states, so its weight in the filled states and at the Fermi level can be too high.", "These states are calculated without spin–orbit coupling, which would split In 5p."], "values": {"filled_shells": {"Y 4d": {"electrons_per_atom": 2.2, "centre_eV": -1.98, "lower_mark_eV": -4.3, "upper_mark_eV": -0.3}, "Cu 3d": {"electrons_per_atom": 9.7, "centre_eV": -3.09, "lower_mark_eV": -3.5, "upper_mark_eV": -2.7}, "In 5s": {"electrons_per_atom": 1.2, "centre_eV": -5.97, "lower_mark_eV": -7.0, "upper_mark_eV": -3.2}, "In 5p": {"electrons_per_atom": 2.6, "centre_eV": -1.98, "lower_mark_eV": -4.2, "upper_mark_eV": -0.6}}, "states_at_the_fermi_level_per_eV_per_atom": 0.66, "mean_states_per_eV_per_atom_in_ranges_from_the_fermi_level": {"−1.5 to 0 eV": 0.62, "−0.3 to 0 eV": 0.61, "0 to 0.3 eV": 0.72, "0 to 1.5 eV": 0.72}, "shares_at_the_fermi_level_percent": {"Y 4d": 63, "In 5p": 10, "Cu 3d": 6, "the rest": 21}, "states_at_the_fermi_level_per_eV_per_atom_of_its_element": {"Y 4d": 0.83, "Cu 3d": 0.11, "In 5s": 0.021, "In 5p": 0.52}}, "structure": {"cell": {"a": 5.017, "c": 24.553}, "sites": [["Y", "6c", 0, 0, 0.118], ["Y", "6c", 0, 0, 0.369], ["Cu", "3a", 0, 0, 0], ["Cu", "6c", 0, 0, 0.2457], ["In", "3b", 0, 0, 0.5]], "relaxed_in": "r²SCAN", "starting_structure": "a calculated one from the Alexandria database"}, "ground_state": {"method": "r²SCAN", "program": "our DFT code", "energy_above_hull_meV_per_atom": 54, "magnetic_order": "none"}, "notes_on_the_results": {"notes": ["Within 1.5 eV of the Fermi level the density of states, per eV and atom and averaged over about 0.1 eV, is highest (1.29) at +0.55 eV. It stays above half of that from −0.13 to +0.72 eV. Within 1.5 eV of the Fermi level it is lowest (0.15) at +1.00 eV."]}, "run_times": {"this_property": ["Our DFT code, r²SCAN single point with density of states (8 atoms, 8×8×8 k-mesh, 15×15×15 k-mesh for the density of states): 24 s on 16 vCPUs (AMD EPYC)."]}}